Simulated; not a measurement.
{"reaction": "Ir(allyl)(C2H4)2 → Ir(C2H4)2 + allyl", "what": "Loss of allyl from (allyl)bis(ethylene)iridium as a radical, in the gas", "ligands": {"allyl": "allyl", "C2H4": "ethylene"}, "about": "Each species is calculated as one uncharged molecule in vacuum, in its lowest form found, whatever its form in a real solid, liquid or vapour. Molecules are chosen to fill series, and some have never been made.", "series": ["Loss of X from Ir(C2H4)2X as a radical, in the gas"], "method": {"program": "The DFT code, in Gaussian basis sets, with all electrons and scalar relativity (X2C).", "structures": "Shapes, conformers and spins were searched with the learned potential OrbMol-v2. The lowest few of each spin were then relaxed in PBE0-D3(BJ), which also gave the harmonic vibrations. That used x2c-TZVPPall on C and H, and the energies' basis on other atoms.", "energies": "Single points on those structures, each with a search for lower electronic states, in x2c-TZVPPall (quadruple zeta from K on) with added diffuse functions, and with no counterpoise correction. Open shells are unrestricted, and so is a singlet where that lowers it. Each species has the spin that is lowest in ωB97M-V, which is the main method. ωB97M(2) is a double hybrid. Its second-order term can fail badly for a partly filled d shell, above all in the first row.", "CCSD(T)": "On restricted Hartree–Fock orbitals, in x2c-TZVPPall, plus MP2's change on going to x2c-QZVPPall with added diffuse functions. Hf to Hg instead have cc-pwCVTZ-PP and cc-pwCVQZ-PP, with core potentials. The valence is correlated, with any shells just under it, and the rest is frozen. It isn't extrapolated to a complete basis. Where CCSD(T)'s reference wasn't Hartree–Fock's lowest determinant, both runs of MP2 kept that reference, by maximum overlap. ", "thermal_terms": "An ideal gas at 1 bar, of rigid rotors with PBE0-D3(BJ)'s unscaled harmonic vibrations. The entropy of modes under about 100 cm⁻¹ is damped by Grimme's formula. Only one conformer counts, so entropies and free energies of floppy molecules are rough. All the methods share these terms, and the spin–orbit shift.", "charges_and_bond_orders": "Intrinsic charges and spin populations come from the DFT code's own form of intrinsic atomic orbitals, and bond orders are Wiberg–Mayer indices in similar orbitals.", "spin_orbit_coupling": "Its shift is that of self-consistent two-component PBE0, in a triple-zeta basis with spin–orbit core potentials on heavy atoms. A light degenerate radical has its first-order lowering instead, and a free F, Cl or Br atom has its hydride's shift plus that lowering (an atom's from the DFT code's built-in PBE atom)."}, "check_against_measurements": "This reaction counts as unchecked, as the check had too few cases like it. On 30 measured transition metals' bond enthalpies (nearly all to F, Cl or methyl, and none of them to Zr or Hf), ωB97M-V is off by a mean of 18 kJ/mol (4.8%), and passes the marks that were set beforehand.", "check_of_the_search": "Of 139 random reactions that were searched again, with 2.5 times the effort and other random starts, 0 of 263 species and 2 of 32 saddles came out over 4 kJ/mol lower. The largest fall in a barrier was 41 kJ/mol (13%). The reaction enthalpies moved by a mean of 0.1 kJ/mol (0.04%). That leaves out 1 whose repeat hadn't ended.", "doubts": ["Some of these results are doubtful; see the notes after them."], "products_less_reactants": {"enthalpy_at_298_K_kJ_per_mol": {"ωB97M-V": 259.0, "PBE0-D3(BJ)": 262.2, "r²SCAN-D4": 251.9, "ωB97M(2)": 299.4, "CCSD(T)": 279.2}, "agreement": "The 5 values agree on its sign. They span 48 kJ/mol, or 18% of ωB97M-V's.", "its_parts_kJ_per_mol": {"ωB97M-V electronic energy": 300.1, "spin–orbit shift": -26.3, "PBE0-D3(BJ) zero-point energy": -19.4, "heating to 298 K": 4.7}, "PBE0-D3(BJ)_entropy_at_298_K_J_per_mol_K": 191, "ωB97M-V_Gibbs_energy_at_1_bar_kJ_per_mol": {"298 K": 202, "500 K": 163, "700 K": 125}, "D3(BJ)_dispersion's_part_of_PBE0's_value_kJ_per_mol": 21.0}, "the_broken_bond_in_PBE0-D3(BJ)": {"ligand": "allyl", "binds": "by 3 of its 3 possible donor atoms", "distances_Å": {"Ir–C": [2.137, 2.154, 2.154]}, "sum_of_those_bonds'_orders": 1.36, "ligand's_intrinsic_charge_e": -0.25, "ligand's_Bader_charge_e": -0.19, "electronic_energy_to_part_the_unrelaxed_fragments_kJ_per_mol": 444, "their_relaxation_afterwards_kJ_per_mol": {"the rest": -86, "the ligand": -54}}, "ceilings_on_the_rate": {"method": "A rough ceiling, as no path was searched: the equilibrium constant, times the rate at which the two products would rejoin if every collision of hard spheres 5 Å across did so, and at most kT/h. A barrier to rejoining, a change of spin or the need to line up makes the real rate lower, perhaps by powers of ten. It's the forward rate alone, in the high-pressure limit, so a small molecule at a reactor's pressure can be far slower, and a surface far faster. The rates aren't checked against measurements, and an error of 10 kJ/mol changes one 8-fold at 300 °C. The methods share their entropies, whose error can be tenfold too, and isn't in the spread.", "200 °C": {"log10_of_the_rate_per_s": {"ωB97M-V": -8.8, "PBE0-D3(BJ)": -9.1, "r²SCAN-D4": -8.0, "ωB97M(2)": -13.2, "CCSD(T)": -11.0}, "spread_across_methods_in_powers_of_ten": 5.2, "in_ωB97M-V": {"set_by": "the products' parting", "ΔH_kJ_per_mol": 259, "log10_of_the_prefactor_of_exp(−ΔH/RT)_per_s": 19.8}}, "300 °C": {"log10_of_the_rate_per_s": {"ωB97M-V": -3.8, "PBE0-D3(BJ)": -4.1, "r²SCAN-D4": -3.2, "ωB97M(2)": -7.5, "CCSD(T)": -5.7}, "spread_across_methods_in_powers_of_ten": 4.3, "in_ωB97M-V": {"set_by": "the products' parting", "ΔH_kJ_per_mol": 258, "log10_of_the_prefactor_of_exp(−ΔH/RT)_per_s": 19.7}}, "400 °C": {"log10_of_the_rate_per_s": {"ωB97M-V": -0.4, "PBE0-D3(BJ)": -0.6, "r²SCAN-D4": 0.2, "ωB97M(2)": -3.5, "CCSD(T)": -1.9}, "spread_across_methods_in_powers_of_ten": 3.7, "in_ωB97M-V": {"set_by": "the products' parting", "ΔH_kJ_per_mol": 257, "log10_of_the_prefactor_of_exp(−ΔH/RT)_per_s": 19.6}}}, "species": [{"species": "Ir(allyl)(C2H4)2", "name": "(allyl)bis(ethylene)iridium", "formula": "C7H13Ir", "spin": "singlet", "spins_tried": ["singlet", "triplet"], "starts_relaxed": {"by the learned potential": 38, "by DFT, until clearly higher": 2}, "in_PBE0-D3(BJ)": {"bonds_to_the_centre": [{"ligand": "allyl", "count": 1, "binds": "by 3 of its 3 possible donor atoms", "distances_Å": {"Ir–C": [2.137, 2.154, 2.154]}, "sum_of_those_bonds'_orders": 1.36, "ligand's_intrinsic_charge_e": -0.25}, {"ligand": "C2H4", "count": 1, "binds": "by 2 of its 2 possible donor atoms", "distances_Å": {"Ir–C": [2.117, 2.123]}, "sum_of_those_bonds'_orders": 1.05, "ligand's_intrinsic_charge_e": -0.25}, {"ligand": "C2H4", "count": 1, "binds": "by 2 of its 2 possible donor atoms", "distances_Å": {"Ir–C": [2.117, 2.157]}, "sum_of_those_bonds'_orders": 1.12, "ligand's_intrinsic_charge_e": -0.15}], "angles_degrees": {"C2H4–Ir–C2H4": [105], "C2H4–Ir–allyl": [117, 137]}, "centre's_charge_e": {"intrinsic": 0.65, "Bader": 0.48}, "dipole_moment_D": 0.58, "highest_filled_level_eV": -5.81, "orbital_gap_eV": 4.98, "zero_point_energy_kJ_per_mol": 473.8, "entropy_at_298_K_J_per_mol_K": 405, "strongest_harmonic_infrared_bands_[cm⁻¹,km/mol]": [[404, 19], [1240, 50], [3119, 36], [3129, 28], [3220, 18]], "atoms_Å": "Ir 0.000 0.000 0.000; C 0.067 1.196 1.790; C -0.388 1.978 0.708; C -1.549 1.496 0.054; H -0.647 0.741 2.470; H 1.029 1.432 2.230; H 0.225 2.763 0.279; H -1.879 1.966 -0.863; H -2.345 1.066 0.658; C -1.099 -0.695 -1.678; C 0.015 -1.530 -1.463; H -1.102 0.034 -2.480; H -2.085 -1.032 -1.374; H 0.882 -1.468 -2.113; H -0.144 -2.503 -1.011; C 1.581 -1.169 0.886; C 2.111 -0.125 0.104; H 1.573 -1.079 1.966; H 1.610 -2.187 0.521; H 2.524 0.756 0.585; H 2.533 -0.331 -0.873"}}, {"species": "Ir(C2H4)2", "name": "bis(ethylene)iridium", "formula": "C4H8Ir", "spin": "doublet", "⟨S²⟩_in_ωB97M-V": 0.757, "starts_relaxed": {"by the learned potential": 32, "by DFT, until clearly higher": 2}, "in_PBE0-D3(BJ)": {"bonds_to_the_centre": [{"ligand": "C2H4", "count": 2, "binds": "by 2 of its 2 possible donor atoms", "distances_Å": {"Ir–C": [2.107, 2.108]}, "sum_of_those_bonds'_orders": 1.17, "ligand's_intrinsic_charge_e": -0.2}], "angles_degrees": {"C2H4–Ir–C2H4": [180]}, "centre's_charge_e": {"intrinsic": 0.39, "Bader": 0.28}, "centre's_intrinsic_spin_population": 1.07, "dipole_moment_D": 0.01, "highest_filled_level_eV": -5.71, "orbital_gap_eV": 3.22, "zero_point_energy_kJ_per_mol": 280.6, "entropy_at_298_K_J_per_mol_K": 338, "strongest_harmonic_infrared_bands_[cm⁻¹,km/mol]": [[430, 32], [969, 14], [1255, 56], [1441, 12], [1532, 20]], "atoms_Å": "Ir 0.000 0.000 0.000; C -0.704 1.294 1.506; C 0.026 0.254 2.092; H -1.790 1.285 1.516; H -0.265 2.279 1.379; H -0.479 -0.583 2.565; H 1.046 0.413 2.430; C -0.250 -1.159 -1.742; C 0.920 -0.398 -1.855; H -0.205 -2.213 -1.486; H -1.159 -0.859 -2.254; H 0.939 0.506 -2.455; H 1.894 -0.849 -1.690"}}, {"species": "allyl", "name": "allyl radical", "formula": "C3H5", "smiles": "[CH2]C=C", "spin": "doublet", "⟨S²⟩_in_ωB97M-V": 0.783}], "notes_on_the_results": {"doubts": ["The reaction energy by ωB97M(2) lies 37 kJ/mol outside the range of ωB97M-V, PBE0-D3(BJ) and r²SCAN-D4. Either side may be wrong, as where one determinant describes a species badly.", "The DFT code warned of allyl in CCSD(T) (reference not lowest), so that method's value is less sure."]}, "run_times": ["search over shapes, conformers and spins, with the learned potential OrbMol-v2, 3 runs (8 to 21 atoms): 24 to 293 s each on 4 vCPUs (AMD EPYC).", "PBE0-D3(BJ) relaxations and vibrations, in the DFT code, 2 runs (13 to 21 atoms): 296 to 351 s each on 8 vCPUs (AMD EPYC).", "single points in four functionals, with PBE0's charges and bond orders, in the DFT code, 2 runs (13 to 21 atoms): 193 to 236 s each on 8 vCPUs (AMD EPYC).", "PBE0-D3(BJ) relaxations and vibrations, in the DFT code (8 atoms): 36 s on 4 vCPUs (AMD EPYC).", "single points in four functionals, with PBE0's charges and bond orders, in the DFT code (8 atoms): 14 s on 4 vCPUs (AMD EPYC).", "PBE0 single points without and with spin–orbit coupling, in the DFT code (21 atoms): 18 s on 8 vCPUs (AMD EPYC).", "CCSD(T) in a triple-zeta basis, and MP2 in a quadruple-zeta one, in the DFT code (21 atoms): 330 s on 32 vCPUs (AMD EPYC).", "PBE0 single points without and with spin–orbit coupling, in the DFT code, 2 runs (8 to 13 atoms): 6 to 52 s each on 4 vCPUs (AMD EPYC).", "CCSD(T) in a triple-zeta basis, and MP2 in a quadruple-zeta one, in the DFT code (13 atoms): 927 s on 16 vCPUs (AMD EPYC).", "CCSD(T) in a triple-zeta basis, and MP2 in a quadruple-zeta one, in the DFT code, 2 runs (8 atoms): 27 to 34 s each on 8 vCPUs (AMD EPYC).", "PBE0-D3(BJ) single points of the two unrelaxed fragments, in the DFT code (13 atoms): 12 s on 8 vCPUs (AMD EPYC)."]}